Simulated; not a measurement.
{"formula": "MnSc2SnO6", "space_group": "R3", "property": "orbital make-up of the electronic states", "method": {"name": "r²SCAN+U (U = 1.7 eV on Mn), with Löwdin's projections of the states", "program": "our DFT code", "known_error": "In our tests on eleven compounds of Cr to Ni, VASP's U, which acts on other orbitals than our DFT code's, gave the d states 1 to 9 points more of the valence edge, in one made the lowest empty state another band's, and moved the d states' centre up by up to 0.4 eV and the anion's p down by up to 0.6 in the five where those were compared, while another choice of orbitals often changes a share by 10 to 60% of itself."}, "notes": ["Our DFT code projects the states on free atoms' orbitals, made orthogonal by Löwdin's method, and our own script averages over energy, so counts and shares are approximate.", "A shell's centre is the mean energy of the middle 80% of its filled states, over all its element's atoms, and its marks are the means around their 10% and 90% points. Its count includes its share of the bonds, so a formally empty shell has one too.", "What a shell has below the lowest energy that is counted, as in the 2s bands of N, O and F, is left out, so its count can be short.", "Energies are from the valence-band top, and states are counted down to −12 eV, or −17 for Sn 5s. A shell may have gaps between its marks, so its centre is a mean and needn't be a level. Weight in a distant band can pull a mark far out, and the centre too.", "The U lowers the filled states of the shell that it acts on and raises the empty ones, so these figures depend on its size.", "The shares of the highest filled and the lowest empty state are means over any states that are degenerate with them. Those within 0.3 eV can differ, since a flatter band nearby can outweigh that state.", "The d shell of Sc is wide enough to take in part of the neighbours' states, so its weight in the filled states can be too high.", "These states are calculated without spin–orbit coupling, which would split Sn 5p.", "The remaining notes are on the crystal's structure and ground state.", "In our tests on oxides of divalent Mn or Ni, the gap in r²SCAN with a U was mostly too narrow, by up to 1.8 eV.", "r²SCAN+U can choose the wrong magnetic order, or give one to a crystal that really has none."], "caution": "Some of these results are doubtful; see the notes after them.", "values": {"filled_shells": {"Mn 3d": {"electrons_per_atom": 5.2, "centre_eV": -2.19, "lower_mark_eV": -4.5, "upper_mark_eV": -0.2}, "Sc 3d": {"electrons_per_atom": 1.2, "centre_eV": -3.72, "lower_mark_eV": -5.6, "upper_mark_eV": -2.1}, "Sn 5s": {"electrons_per_atom": 0.6, "centre_eV": -7.35, "lower_mark_eV": -7.5, "upper_mark_eV": -5.3}, "Sn 5p": {"electrons_per_atom": 0.9, "centre_eV": -4.86, "lower_mark_eV": -5.5, "upper_mark_eV": -3.1}, "O 2p": {"electrons_per_atom": 5.1, "centre_eV": -3.23, "lower_mark_eV": -5.4, "upper_mark_eV": -1.7}}, "shares_within_0.3_eV_of_the_valence_band_top_percent": {"Mn 3d": 50, "O 2p": 43, "Sc 3d": 3, "Sn 5p": 1, "the rest": 3}, "shares_within_0.3_eV_of_the_conduction_band_bottom_percent": {"Sn 5s": 24, "O 2p": 17, "Sc 3d": 9, "Sn 5p": 1, "the rest": 47}, "shares_of_the_highest_filled_state_percent": {"O 2p": 48, "Mn 3d": 47, "Sc 3d": 1, "the rest": 3}, "shares_of_the_lowest_empty_state_percent": {"Sn 5s": 23, "O 2p": 15, "Sc 3d": 6, "Sn 5p": 1, "the rest": 54}}, "structure": {"cell": {"a": 5.352, "c": 14.373}, "sites": [["Mn", "3a", 0, 0, 0], ["Sc", "3a", 0, 0, 0.2164], ["Sc", "3a", 0, 0, 0.7188], ["Sn", "3a", 0, 0, 0.5111], ["O", "9b", 0.0044, 0.3122, 0.1152], ["O", "9b", 0.0486, 0.6811, 0.2781]], "relaxed_in": "r²SCAN+U (U = 1.7 eV on Mn)", "starting_structure": "a calculated one from the Alexandria database"}, "ground_state": {"method": "r²SCAN+U", "program": "our DFT code", "energy_above_hull_meV_per_atom": 35, "magnetic_order": "antiferromagnetic"}, "notes_on_the_results": {"notes": ["The rest of the states lies in shells that aren't named, such as most elements' outer s, or in no orbital, as between the atoms. At the conduction-band bottom it is so large that the named shells are a poor description. Most metals' empty p shells aren't projected on, so their neighbours' counts and shares take in part of that weight."]}, "run_times": {"this_property": ["Our DFT code, r²SCAN+U single point with density of states (20 atoms, 100 k-points, 770-point k-mesh for the density of states, spin-polarised): 4.1 min on 16 vCPUs (AMD EPYC)."]}}